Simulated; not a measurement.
{"formula": "MnTiO3", "space_group": "R-3", "property": "the band gap in LAK, TASK, mTASK or HLE17, semilocal stand-ins for a hybrid", "method": {"name": "a meta-GGA made for gaps, starting from the crystal as relaxed in r²SCAN+U (U = 1.7 eV on Mn and 1.4 eV on Ti)", "program": "VASP 6.6.1", "settings": {"functional": "TASK"}, "run_in": "TASK", "in_general": "Each meta-GGA is self-consistent on the ground state's structure and magnetic order, without spin–orbit coupling. In our tests against measured gaps, mean errors for s–p semiconductors and wide-gap insulators were: TASK +0.1 and −0.5 eV, mTASK +0.4 and +0.5, LAK −0.2 and −2.4, HLE17 −0.3 and −1.7, and r²SCAN −0.6 and −2.5. All were low for oxides with empty d shells, and TASK averaged −0.7 in oxides and fluorides. VASP gives the levels, and our own scripts find the band edges. Any check in GPAW calls Libxc through a wrapper of our own for LAK and HLE17, and makes some of its PAW files afresh."}, "values": {"band_gap_in_TASK_in_eV": 2.57, "excess_of_the_least_direct_gap_over_the_band_gap_in_TASK_in_eV": 0.06}, "structure": {"cell": {"a": 5.143, "c": 14.29}, "sites": [["Mn", "6c", 0, 0, 0.1408], ["Ti", "6c", 0, 0, 0.3525], ["O", "18f", 0.015, 0.3775, 0.9227]], "relaxed_in": "r²SCAN+U (U = 1.7 eV on Mn and 1.4 eV on Ti)", "starting_structure": "a measured one from the Crystallography Open Database"}, "notes_on_the_results": {"notes": ["Band gap in TASK, by VASP, on the structure and in the magnetic order that r²SCAN+U gave: 2.57 eV, indirect, from a point near k = (0.43, −0.03, 0.75) to a point near k = (0.09, 0.41, 0.67). The least direct gap is 2.63 eV, at a point near k = (0.08, 0.42, 0.1). Here k is in the reciprocal axes of the conventional cell.", "Band gap in r²SCAN+U itself, by our DFT code in the ground state: 2.64 eV, indirect, from a point near k = (0.43, −0.03, 0.73) to a point near k = (0.09, 0.39, 0.54).", "Moments within atomic spheres in TASK: Mn 4.22 μB (r²SCAN+U has 4.15)."]}, "run_times": {"this_calculation": ["VASP, TASK ground state and band-edge search, including its r²SCAN start (10 atoms, 98 k-points, spin-polarised): 19 min on 16 vCPUs (AMD EPYC)."]}}